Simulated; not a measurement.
{"formula": "Sc4Sb2O", "space_group": "I4/mmm", "property": "orbital make-up of the electronic states", "method": {"name": "r²SCAN, with Löwdin's projections of the states", "program": "our DFT code", "known_error": "In our tests on 61 crystals, our DFT code and VASP agreed within 0.05 eV on a centre and 1 point on a share nine times in ten, but another choice of orbitals often changes a share by 10 to 60% of itself, and typically moves a centre by 0.1 eV, or by 0.3 for an early metal's d and 0.7 for a metal's p."}, "notes": ["Our DFT code projects the states on free atoms' orbitals, made orthogonal by Löwdin's method, and our own script averages over energy, so counts and shares are approximate.", "A shell's centre is the mean energy of the middle 80% of its filled states, over all its element's atoms, and its marks are the means around their 10% and 90% points. Its count includes its share of the bonds, so a formally empty shell has one too.", "What a shell has below the lowest energy that is counted, as in the 2s bands of N, O and F, is left out, so its count can be short.", "Energies are from the Fermi level, and states are counted down to −12 eV, or −17 for Sb 5s. A shell may have gaps between its marks, so its centre is a mean and needn't be a level. Weight in a distant band can pull a mark far out, and the centre too.", "Densities of states are of both spins, and are converged to about 5%, except beside narrow peaks and in dips. Those at the Fermi level are averaged over about 0.1 eV, so beside a steep edge they take in its tail.", "The rest of the states lies in shells that aren't named, such as most elements' outer s, or in no orbital, as between the atoms. Most metals' empty p shells aren't projected on, so their neighbours' counts and shares take in part of that weight.", "The d shell of Sc is wide enough to take in part of the neighbours' states, so its weight in the filled states and at the Fermi level can be too high.", "These states are calculated without spin–orbit coupling, which would split Sb 5p."], "structure": {"cell": {"a": 4.204, "c": 15.863}, "sites": [["Sc", "4c", 0, 0.5, 0], ["Sc", "4e", 0, 0, 0.1764], ["Sb", "4e", 0, 0, 0.3608], ["O", "2a", 0, 0, 0]], "relaxed_in": "r²SCAN", "starting_structure": "a calculated one from the Alexandria database"}, "values": {"filled_shells": {"Sc 3d": {"electrons_per_atom": 1.9, "centre_eV": -2.31, "lower_mark_eV": -7.2, "upper_mark_eV": -0.2}, "Sb 5s": {"electrons_per_atom": 1.5, "centre_eV": -10.39, "lower_mark_eV": -10.9, "upper_mark_eV": -9.1}, "Sb 5p": {"electrons_per_atom": 4.0, "centre_eV": -3.57, "lower_mark_eV": -4.9, "upper_mark_eV": -2.5}, "O 2p": {"electrons_per_atom": 4.9, "centre_eV": -6.66, "lower_mark_eV": -7.4, "upper_mark_eV": -5.5}}, "states_at_the_fermi_level_per_eV_per_atom": 0.53, "mean_states_per_eV_per_atom_in_ranges_from_the_fermi_level": {"−1.5 to 0 eV": 0.38, "−0.3 to 0 eV": 0.51, "0 to 0.3 eV": 0.66, "0 to 1.5 eV": 0.99}, "shares_at_the_fermi_level_percent": {"Sc 3d": 89, "Sb 5p": 3, "O 2p": 1, "the rest": 7}, "states_at_the_fermi_level_per_eV_per_atom_of_its_element": {"Sc 3d": 0.83, "Sb 5s": 0.003, "Sb 5p": 0.049, "O 2p": 0.036}}, "ground_state": {"method": "r²SCAN", "program": "our DFT code", "energy_above_hull_meV_per_atom": 89, "magnetic_order": "none"}, "notes_on_the_results": {"notes": ["Within 1.5 eV of the Fermi level the density of states, per eV and atom and averaged over about 0.1 eV, is highest (1.67) at +1.35 eV. Unaveraged, it is under 0.002, as in a gap or a very light band, from about −1.52 to −1.12 eV."]}, "run_times": {"this_property": ["Our DFT code, r²SCAN single point with density of states (7 atoms, 9×9×9 k-mesh, 16×16×16 k-mesh for the density of states): 13 s on 16 vCPUs (AMD EPYC)."]}}